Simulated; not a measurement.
{"formula": "Li2LaTcN4", "space_group": "Pmn2_1", "property": "relaxed structure and formation energy", "method": {"name": "r²SCAN", "program": "dft", "known_error": "On compounds other than oxides and halides in our tests, it missed measured formation enthalpies by 0.06 eV per atom and volumes by 1.6% on average. Its competing phases and elements may have used any of our builds. Put on one zero, their energies agreed within 0.13 meV per atom in nine of ten, but about one magnetic run in fifty ended in another state."}, "notes": ["A learned potential took the relaxation's first steps, and DFT finished it. No distortion of lower symmetry was looked for, except any that an order of spins or orbitals brings, so the crystal may be unstable against one.", "The hull is built from a list of measured and predicted phases of these elements, in the same method. Most of those were relaxed by a learned potential and then loosely by DFT, which in a few left the potential's cell as it was.", "In our tests the cohesive energies of 22 transition metals missed by 0.4 eV per atom on average, and a compound carries its elements' errors in proportion.", "The density takes Tc's mass number as 98.", "A label such as N1 counts that element's sites, in the structure's order.", "The formation energy is relative to bcc Li, double hcp La, hcp Tc and N₂ molecules.", "Our list of phases has no other structure of this formula, so none was compared.", "Technetium has no stable isotope, so this crystal is radioactive.", "The gap in r²SCAN is typically 20 to 30% too narrow, by our tests."], "values": {"formation_energy_eV_per_atom": -0.854, "energy_above_hull_meV_per_atom": 0, "cohesive_energy_eV_per_atom": 4.92, "band_gap_eV": 2.2, "gap_is_direct": false, "least_direct_gap_eV": 2.29, "density_g_per_cm3": 4.93, "volume_Å3_per_atom": 12.92, "magnetic_order": "none", "dimensions_of_bonding": 3, "is_polar": true, "nearest_neighbours_Å": {"Tc–N": 1.8, "Li–N": 2.01, "La–N": 2.47}, "neighbours": {"Li": "4 N at 2.01 to 2.10 Å [LiN₄, with angles of 98 to 140°]", "La": "8 N at 2.47 to 3.17 Å, 8 Li at 2.99 to 3.52 Å and 6 Tc at 3.51 to 3.86 Å", "Tc": "4 N (3 at 1.80 and 1 at 1.81 Å), 8 Li at 3.18 to 3.32 Å and 6 La at 3.51 to 3.86 Å [TcN₄ tetrahedron, angles 104 to 111°]", "N1": "1 Tc at 1.81 Å, 2 Li at 2.05 Å and 2 La at 2.51 and 2.84 Å", "N2": "1 Tc at 1.80 Å, 2 Li at 2.10 Å and 2 La at 2.66 and 2.73 Å", "N3": "1 Tc at 1.80 Å, 2 Li at 2.01 and 2.06 Å and 1 La at 2.47 Å"}, "shortest_distances_of_other_pairs_Å": {"Li–Li": 3.38}, "lowest_mixture_of_other_formulas": [{"formula": "Li5TcN4", "space_group": "Pmmn", "share_of_atoms": 0.417, "formation_energy_eV_per_atom": -0.701, "structure_is_by_analogy": true}, {"formula": "La3TcN5", "space_group": "I4/mcm", "share_of_atoms": 0.375, "formation_energy_eV_per_atom": -1.222, "structure_is_from": "OQMD"}, {"formula": "LiTcN2", "space_group": "P6_3/mmc", "share_of_atoms": 0.167, "formation_energy_eV_per_atom": -0.589, "structure_is_from": "our own calculations"}, {"formula": "N2", "space_group": "Pa-3", "share_of_atoms": 0.042, "formation_energy_eV_per_atom": -0.016, "structure_is_from": "the Materials Project"}], "energy_above_that_mixture_meV_per_atom": -5}, "structure": {"cell": {"a": 7.673, "b": 5.203, "c": 5.177}, "sites": [["Li", "4b", 0.2464, 0.2089, 0], ["La", "2a", 0, 0.2279, 0.4962], ["Tc", "2a", 0, 0.7, 0.0113], ["N", "2a", 0, 0.356, 0.9638], ["N", "2a", 0, 0.735, 0.3578], ["N", "4b", 0.1928, 0.8417, 0.8748]], "relaxed_in": "r²SCAN", "before_relaxation": {"source": "a calculated one from the Alexandria database", "space_group": "Pmn2_1", "cell": {"a": 7.72, "b": 5.254, "c": 5.213}, "sites": [["Li", "4b", 0.2474, 0.2082, 0], ["La", "2a", 0, 0.2326, 0.4932], ["Tc", "2a", 0, 0.6978, 0.0132], ["N", "2a", 0, 0.3533, 0.9617], ["N", "2a", 0, 0.7311, 0.3619], ["N", "4b", 0.1953, 0.8393, 0.8789]]}}, "notes_on_the_results": {"notes": ["Through its 4 N, Li shares a face with 1 La, edges with 2 La, and corners with 4 Li (Li–N–Li 112 to 136°), 1 La and 4 Tc. Through its 8 N, La shares faces with 2 Li, edges with 4 Li and 2 Tc, and corners with 2 Li, 8 La and 4 Tc. Through its 4 N, Tc shares edges with 2 La, and corners with 8 Li and 4 La.", "The relaxed crystal is itself among the listed phases, one from Alexandria.", "No moments survive from a start with parallel spins.", "The band gap is indirect, from the zone-boundary point k = (0, 0.5, 0) to a point near k = (0, 0.5, 0.39). The least direct gap lies at a point near k = (0, 0.5, 0.33). Here k is in the reciprocal axes of the conventional cell."]}, "run_times": {"relaxation_and_ground_state": ["The learned potential PET-MAD, first guess at the structure, which DFT may not use (16 atoms): 20 s on 4 vCPUs (AMD EPYC).", "r²SCAN single point, 2 runs (16 atoms): 26 s (200 k-points) and 52 s (75 k-points, spin-polarised) on 4 vCPUs (Intel Xeon).", "r²SCAN relaxation (16 atoms, 75 k-points, 7 steps): 7 s on 16 vCPUs (AMD EPYC).", "r²SCAN single point with band energies (16 atoms, 54 k-points, bands at 74 k-points): 13 s on 16 vCPUs (Intel Xeon).", "r²SCAN single point with band energies, 2 runs (16 atoms, 54 k-points): 19 s (bands at 20 k-points) and 32 s (bands at 40 k-points) on 4 vCPUs (Intel Xeon).", "Together these used 15 vCPU-minutes."]}}